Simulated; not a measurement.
{"formula": "RbNa(NH2)2", "space_group": "Pnma", "property": "lattice thermal conductivity", "of": {"temperature_K": 600}, "method": {"name": "the phonons' Boltzmann equation with three-phonon, four-phonon and isotope scattering, and wave-like tunnelling between branches, on forces from r²SCAN+rVV10", "program": "The DFT code, phono3py 4.13 and FourPhonon 1.3, with our own scripts for the force constants", "known_error": "In our tests near 300 K, some in PBEsol, crystals that were too anharmonic for this method or had imaginary modes came out at 0.3 to 4 times the measured value."}, "notes": ["The crystal is taken as perfectly ordered, and any mixing of its elements on one kind of site, as in a solid solution, would usually lower the conductivity, and greatly if their masses differ widely.", "An element's sites are numbered in the order in which the structure lists them.", "Wavevectors q are in the reciprocal axes of the conventional cell.", "The remaining notes are on the crystal's structure and ground state.", "The gap in r²SCAN+rVV10 is typically 20 to 30% too narrow, by our tests."], "caution": "Some of these results are doubtful; see the notes after them.", "structure": {"cell": {"a": 7.521, "b": 3.98, "c": 12.694}, "sites": [["Rb", "4c", 0.1542, 0.25, 0.2292], ["Na", "4c", 0.3541, 0.25, 0.4998], ["N", "4c", 0.1081, 0.25, 0.6244], ["N", "4c", 0.1197, 0.25, 0.8929], ["H", "4c", 0.1056, 0.25, 0.8126], ["H", "4c", 0.2555, 0.25, 0.9008], ["H", "8d", 0.0467, 0.0519, 0.5874]], "relaxed_in": "r²SCAN+rVV10", "starting_structure": "a guess, made by putting other elements into another crystal's structure, and relaxing or resizing it with learned potentials"}, "values": {"conductivity_W_per_m_K": null}, "ground_state": {"method": "r²SCAN+rVV10", "program": "dft", "energy_above_hull_meV_per_atom": 0, "magnetic_order": "none"}, "notes_on_the_results": {"notes": ["The conductivity isn't settled, since in displacements as large as thermal motion's at 600 K the cubic forces are 35.1% of the harmonic ones, and we trust force constants of the lattice at rest only up to 30%. The fitted force constants give no imaginary phonon.", "Its phonons' widths are on average 87.4% of their frequencies, counting none as over 100%, where we trust this perturbation theory only up to 8%. Without four-phonon scattering, whose calculated rates are unsure once they are so high, the mean width would be 11.6%. Much of the heat would pass by tunnelling between modes, which this method overestimates in a crystal of weakly bound layers, chains or molecules. The solution itself came to 2.51 W/(m K), as a mean over directions. That and the figures below may be far off, and count as no values. In our tests, crystals that were too anharmonic mostly came out at 0.4 to 0.9 times their measured conductivities, but CuI at 4 times. The force constants were fitted to the forces in 46 randomly displaced supercells, with Born charges found by perturbation theory with r²SCAN.", "By direction, the solution came to 2.29 W/(m K) along a, 2.91 along b and 2.32 along c. The lowest isn't settled, since much of it is tunnelling between modes, which this method overestimates across weakly bound layers or chains. The middle principal value, 2.32, may be too high, since 98% of it is tunnelling between modes, which this method overestimates across weakly bound chains or molecules.", "The heat capacity is 2.59 MJ/(m³ K). In displacements as large as classical thermal motion's, the cubic forces are 35% of the harmonic ones. The strongest bonds set that figure, which says little of a loosely held atom. Over all the modes, most of which carry little heat, the phonons' widths are on average 87.4% of their frequencies, and would be 11.6% without four-phonon scattering. Four-phonon collisions make 80% of the scattering of those that carry the heat.", "Half of the heat is carried by phonons below 42 cm⁻¹, and nine tenths below 144, in a spectrum that reaches 3409 and whose widest gap runs from 1605 to 3330. Half is carried by free paths of over 0.43 nm, in modes that hold 0.97% of the heat capacity. Half is carried by phonons that are faster than 1.8 km/s, and half by those that live longer than 0.26 ps. These medians follow whichever modes still carry the heat, so more scattering can raise them.", "By frequency, in steps of 20 cm⁻¹ from zero, the shares of the heat are 12, 33, 19, 9, 5, 7, 4, 3, 3 and 1%, with 4% above 200. By branch, counted from the lowest at each wavevector, the first 6 carry 14, 24, 14, 4, 7 and 1%, and the other 90 together 37%.", "These are the 8 modes with the largest shares of the heat on this mesh of 165 wavevectors, each with its number of equivalent wavevectors, its frequency, speed and lifetime, and their joint share: branch 3 at q = (1/5, 0, 0), ×2, 34 cm⁻¹, 3.4 km/s, 1.1 ps, 6.3%; branch 2 at q = (0, 1/11, 1/3), ×4, 25 cm⁻¹, 2.0 km/s, 1.8 ps, 6.0%; branch 2 at q = (0, 0, 1/3), ×2, 18 cm⁻¹, 2.0 km/s, 2.5 ps, 5.3%; branch 5 at q = (1/5, 0, 1/3), ×4, 44 cm⁻¹, 2.8 km/s, 0.55 ps, 3.5%; branch 2 at q = (1/5, 0, 1/3), ×4, 27 cm⁻¹, 2.0 km/s, 1.0 ps, 3.3%; branch 1 at q = (0, 1/11, 0), ×2, 12 cm⁻¹, 1.7 km/s, 2.8 ps, 3.1%; branch 2 at q = (1/5, 1/11, 1/3), ×8, 34 cm⁻¹, 1.9 km/s, 0.46 ps, 2.3%; branch 3 at q = (1/5, 1/11, 0), ×4, 40 cm⁻¹, 3.0 km/s, 0.30 ps, 2.1%. The modes nearest Γ also stand for the longer waves that the mesh misses, so their shares, and those of the lowest frequencies, depend on the mesh. The four-phonon rates are sampled at random, so the lifetime and share of a mode that is scattered mostly that way can be far off.", "It would be 19% higher without four-phonon scattering, the same with one isotope of each element, and the same by relaxation times, which treat every collision as resisting the flow. Tunnelling between modes gives 98% of it, or 2.5 W/(m K), which is left out of the shares of the heat above. In grains of 100 nm, whose walls scatter every phonon, it is 2.50 W/(m K), or 100% as much. That includes 2.5 W/(m K) of tunnelling, which was calculated again with the walls' scattering added to the modes' widths. Of the heat in those grains, tunnelling aside, half is carried below 42 cm⁻¹ and nine tenths below 145, and the lowest three branches carry 51%. Tunnelling isn't calculated again for the mean values without four-phonon scattering and with one isotope of each element, but is held at 2.5 W/(m K).", "By the fitted force constants, the lowest optical mode at Γ is 41 cm⁻¹, moving the atoms mostly along b, with 81% of its kinetic energy on Rb and 16% on N (15% on N1); and the lowest mode of the waves that double the cell, at q = (0, 0, 1/2), is 26 cm⁻¹, moving the atoms mostly along b, with 65% of its kinetic energy on Rb, 19% on N (11% on N1) and 13% on Na. Under 40 cm⁻¹ the fit can be off by tens of cm⁻¹, and can hide a weak instability. A mode can be low because its atoms are heavy, so these shares needn't show which atom is held most loosely.", "At 600 K its phonons are strongly damped. Heat then also shifts their frequencies, which is left out, and can change the value by a third or more. The widths and the four-phonon share may be too high, and the conductivity too low, since the crystal has stiff bonds, with phonons up to 3409 cm⁻¹, and where such bonds swing, as in a molecular ion, this method can overstate four-phonon scattering. Hydrogen's zero-point motion is large, and its effect on the force constants is left out. In our test, r²SCAN gave LiH 1.5 times its measured conductivity, and NaH 3 times a pressed pellet's.", "A separate calculation of its harmonic spectrum, by frozen waves, found no imaginary mode at its own wavevectors."]}, "run_times": {"this_property": ["Drawing of randomly displaced supercells: 4 s on 4 vCPUs (AMD EPYC).", "r²SCAN+rVV10 single point, 50 runs: from 5 s (96 atoms, 4 k-points) to 36 s (160 atoms, 2 k-points) on 16 vCPUs, summing to 14 min.", "r²SCAN DFPT permittivity and Born charges with their ground state (32 atoms, 48 k-points, further k-points of its own for the field's response): 20 s on 16 vCPUs (AMD EPYC).", "phono3py and FourPhonon, phonon Boltzmann transport with three-phonon scattering and randomly sampled four-phonon processes, after a fit of force constants to given forces (32 atoms, 165 three-phonon q-points): 5.4 min on 16 vCPUs (Intel Xeon).", "Together these used 5.2 vCPU-hours."]}}